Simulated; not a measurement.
{"formula": "Sc2CuAu3", "space_group": "P4mm", "property": "relaxed structure and formation energy", "method": {"name": "r²SCAN", "program": "our DFT code", "known_error": "On alloys and other crystals with few anions or none in our tests, it missed measured formation enthalpies by 0.05 eV per atom and volumes by 1.5% on average. Its competing phases and elements may have used any of our builds. Put on one zero, their energies agreed within 0.13 meV per atom in nine of ten, but about one magnetic run in fifty ended in another state."}, "notes": ["A learned potential took the relaxation's first steps, and DFT finished it. No distortion of lower symmetry was looked for, except any that an order of spins or orbitals brings, so the crystal may be unstable against one.", "The values with spin–orbit coupling rest on a further run, with no atom moved. All the others leave it out. In our tests on six compounds, our DFT code and VASP differed by 0.01 eV per atom on average in the coupling's effect on the formation energy.", "The hull is built from a list of measured and predicted phases of these elements, in the same method. Most of those were relaxed by a learned potential and then loosely by DFT, which in a few left the potential's cell as it was.", "In our tests the cohesive energies of 22 transition metals missed by 0.4 eV per atom on average, and a compound carries its elements' errors in proportion.", "The states at the Fermi level are averaged over about 0.1 eV.", "A label such as Sc1 counts that element's sites, in the structure's order.", "The formation energy is relative to hcp Sc (ferromagnetic in r²SCAN, unlike the real metal; the moments lower that metal by about 40 meV per Sc atom), fcc Cu and fcc Au.", "Our list of phases has no other structure of this formula, so none was compared."], "values": {"formation_energy_eV_per_atom": -0.732, "energy_above_hull_meV_per_atom": 2, "cohesive_energy_eV_per_atom": 4.44, "band_gap_eV": 0.0, "states_at_fermi_level_per_eV_per_atom": 0.32, "unenhanced_sommerfeld_coefficient_mJ_per_K2_per_mol_of_atoms": 0.75, "density_g_per_cm3": 11.76, "volume_Å3_per_atom": 17.51, "magnetic_order": "none", "formation_energy_with_spin_orbit_eV_per_atom": -0.753, "band_gap_with_spin_orbit_eV": 0.0, "states_at_fermi_level_with_spin_orbit_per_eV_per_atom": 0.31, "dimensions_of_bonding": 3, "is_polar": true, "nearest_neighbours_Å": {"Cu–Au": 2.76, "Sc–Au": 2.76, "Sc–Cu": 2.82}, "neighbours": {"Sc1": "1 Cu at 2.82 Å, 9 Au (4 at 2.84, 4 at 2.89 and 1 at 3.05 Å) and 4 Sc at 3.49 Å", "Sc2": "6 Au (1 at 2.76, 4 at 2.80 and 1 at 2.95 Å), 4 Cu at 2.86 Å and 4 Sc at 3.49 Å", "Cu": "5 Au (1 at 2.76 and 4 at 2.79 Å) and 5 Sc (1 at 2.82 and 4 at 2.86 Å)", "Au1": "1 Cu at 2.76 Å, 5 Sc (4 at 2.80 and 1 at 3.05 Å) and 4 Au at 2.96 Å", "Au2": "5 Sc (1 at 2.76 and 4 at 2.89 Å), 4 Cu at 2.79 Å and 1 Au at 2.92 Å", "Au3": "5 Sc (4 at 2.84 and 1 at 2.95 Å) and 5 Au (1 at 2.92 and 4 at 2.96 Å)"}, "shortest_distances_of_other_pairs_Å": {"Cu–Cu": 3.49}, "lowest_mixture_of_other_formulas": [{"formula": "ScAu2", "space_group": "I4/mmm", "share_of_atoms": 0.5, "formation_energy_eV_per_atom": -0.874, "structure_is_from": "the Materials Project"}, {"formula": "ScCu4Au", "space_group": "F-43m", "share_of_atoms": 0.25, "formation_energy_eV_per_atom": -0.328, "structure_is_from": "OQMD"}, {"formula": "ScAu", "space_group": "Cmcm", "share_of_atoms": 0.25, "formation_energy_eV_per_atom": -0.86, "structure_is_by_analogy": true}], "energy_above_that_mixture_meV_per_atom": 2}, "structure": {"cell": {"a": 3.489, "c": 8.633}, "sites": [["Sc", "1a", 0, 0, 0], ["Sc", "1b", 0.5, 0.5, 0.4942], ["Cu", "1a", 0, 0, 0.3269], ["Au", "1a", 0, 0, 0.647], ["Au", "1b", 0.5, 0.5, 0.1747], ["Au", "1b", 0.5, 0.5, 0.8363]], "relaxed_in": "r²SCAN", "before_relaxation": {"source": "a calculated one from the Open Quantum Materials Database", "space_group": "P4mm", "cell": {"a": 3.507, "c": 8.728}, "sites": [["Sc", "1a", 0, 0, 0], ["Sc", "1b", 0.5, 0.5, 0.493], ["Cu", "1a", 0, 0, 0.3275], ["Au", "1a", 0, 0, 0.6471], ["Au", "1b", 0.5, 0.5, 0.174], ["Au", "1b", 0.5, 0.5, 0.836]]}}, "notes_on_the_results": {"notes": ["The ScAu in the mixture lies 5 meV per atom below a measured form, which is in space group Pm-3m (COD 1510291).", "The relaxed crystal is itself among the listed phases, one from OQMD.", "No lower state came from starting with parallel spins."]}, "run_times": {"relaxation_and_ground_state": ["The learned potential PET-MAD, first guess at the structure, which DFT may not use (6 atoms): 13 s on 4 vCPUs (Intel Xeon).", "Our DFT code, r²SCAN single point, 5 runs (6 atoms): from 7 s (294 k-points, light settings) to 15 s (784 k-points) on 4 vCPUs (AMD EPYC), summing to 61 s.", "Our DFT code, r²SCAN relaxation (6 atoms, 384 k-points, 4 steps): 21 s on 4 vCPUs (AMD EPYC).", "Our DFT code, r²SCAN single point with band energies (6 atoms, 384 k-points, bands at 205 k-points): 21 s on 4 vCPUs (AMD EPYC).", "Our DFT code, r²SCAN single point with density of states (6 atoms, 216 k-points, 1,728-point k-mesh for the density of states): 19 s on 4 vCPUs (AMD EPYC).", "Our DFT code, r²SCAN+SOC single point with density of states (6 atoms, 216 k-points, 1,728-point k-mesh for the density of states): 19 s on 16 vCPUs (AMD EPYC).", "Together these used 14 vCPU-minutes."]}}